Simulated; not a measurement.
{"formula": "Li2MnInS4", "space_group": "P2/m", "property": "electric field gradients and quadrupole couplings", "method": {"name": "r²SCAN", "program": "dft", "known_error": "In our tests on 74 crystals, none a known magnet or with a U, 83 quadrupole couplings lay typically 10% from the measured ones, but small ones can be far off, and in four salts with nearly degenerate d orbitals Fe's Mössbauer splittings were mostly 1.6 to 3 times too large."}, "notes": ["The gradients are for atoms at rest. Vzz is the tensor's principal value of largest size. A coupling is the size of eQVzz/h, for the isotope's tabulated quadrupole moment Q (Stone, IAEA, INDC(NDS)-0833, 2021). A site's number counts its element's sites in the structure's order.", "Spin–orbit coupling is left out, which can move the gradients at and beside In. In our tests it moved some heavy elements' by next to nothing, and Bi's in Bi₂Se₃ by over half.", "The gradients are those of the magnetic state, whose order, uneven filling of the orbitals or slight distortion can give a site a gradient or an asymmetry that the structure's symmetry forbids. Where it makes a site's atoms differ, the largest is given. An NQR line leaves out the hyperfine field of that order, which would split it.", "The remaining notes are on the crystal's structure and ground state.", "Without a U, r²SCAN can turn an insulating sulfide or selenide with moments into a metal, as r²SCAN did GaV₄S₈ in our tests, though most such metals had no gap in HSE06 either.", "r²SCAN can give a metal moments that are too large, or that the real one lacks, and can choose the wrong order."], "caution": "Some of these results are doubtful; see the notes after them.", "values": {"sites": {"Li1": {"Vzz_1e21_V_per_m2": 0.01}, "Li2": {"Vzz_1e21_V_per_m2": 0.04, "asymmetry": 0.04, "isotope": "7Li", "quadrupole_coupling_size_MHz": 0.039, "highest_NQR_line_MHz": 0.019}, "Mn": {"Vzz_1e21_V_per_m2": 0.59, "asymmetry": 0.03, "isotope": "55Mn", "quadrupole_coupling_size_MHz": 4.7, "highest_NQR_line_MHz": 1.41}, "In": {"Vzz_1e21_V_per_m2": -1.25, "asymmetry": 0.11, "Vzz_axis": "at 26° to its shortest bond (to S)", "isotope": "115In", "quadrupole_coupling_size_MHz": 23.4, "highest_NQR_line_MHz": 3.89}, "S1": {"Vzz_1e21_V_per_m2": -2.15, "asymmetry": 0.74, "isotope": "33S", "quadrupole_coupling_size_MHz": 3.62, "highest_NQR_line_MHz": 1.97}, "S2": {"Vzz_1e21_V_per_m2": 2.75, "asymmetry": 0.42, "isotope": "33S", "quadrupole_coupling_size_MHz": 4.62, "highest_NQR_line_MHz": 2.37}}}, "structure": {"cell": {"a": 6.314, "b": 3.662, "c": 6.438, "beta": 108.99}, "sites": [["Li", "1a", 0, 0, 0], ["Li", "1e", 0.5, 0.5, 0], ["Mn", "1f", 0, 0.5, 0.5], ["In", "1g", 0.5, 0, 0.5], ["S", "2m", 0.2356, 0, 0.7356], ["S", "2n", 0.2374, 0.5, 0.2634]], "relaxed_in": "r²SCAN", "starting_structure": "a calculated one from the Alexandria database"}, "ground_state": {"method": "r²SCAN", "program": "dft", "energy_above_hull_meV_per_atom": 55, "magnetic_order": "ferromagnetic"}, "notes_on_the_results": {"notes": ["By Löwdin's projections, In's p orbital along the axis of Vzz holds 0.55 electrons, and the two across it 0.53 each on average. These counts move charge from anions to cations, so they compare only between sites with like neighbours, and to about 0.03 electron. In our tests an imbalance of under 0.2 electron followed the gradient poorly.", "At Li1, Li2, Mn, S1 and S2, a coarser mesh of k-points may change the gradient by up to a quarter, or by 0.04 × 10²¹ V/m² where it is small.", "At Li1 the asymmetry comes out as 0.09, and 7Li's coupling and highest NQR line as 0.013 and 0.007 MHz. Only Vzz is given as a value, and it shows only that the gradient is near zero, since in a metal so small a one may be mostly the k-mesh's noise."]}, "run_times": {"this_property": ["r²SCAN single point with electric field gradients, 2 runs (8 atoms, spin-polarised): 45 s (1,296 k-points) and 1.9 min (2,662 k-points) on 16 vCPUs (Intel Xeon).", "r²SCAN single point (8 atoms, 686 k-points, spin-polarised): 40 s on 16 vCPUs (Intel Xeon).", "Together these used 54 vCPU-minutes."]}}